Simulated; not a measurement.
{"subject": "Diffusion of one W adatom on W(110) with In in a quarter of its top layer", "series": ["Adatoms on W(110) with In in a quarter of its top layer, in which the adatom changes", "W adatoms on W(110), with a solute in a quarter of its top layer, in which the solute changes"], "substrate": "The cell has In₄W₆₀ and one adatom, in 10.95 × 10.95 Å at 109°, and is 22.2 Å high. It was cut from the bcc crystal (a = 3.162 Å in r²SCAN+rVV10), with close-packed rows along x, and its lowest 32 atoms are held. The added element's arrangement is a chosen model, p(2×2), and wasn't compared with others, such as mixed, clustered or misfitted ones. The clean slab was relaxed in each semilocal method, also from one random shake, which found nothing lower by over 0.02 eV. No other reconstruction was tried, whatever the real face does.", "method": {"r²SCAN+rVV10": "Plane-wave PAW in the DFT code, with a cutoff of 450 eV (the middle of a smooth one), 3 × 3 k-points centred on Γ, Gaussian smearing of 0.15 eV extrapolated to zero, and a dipole correction. Spin is collinear, with a free moment. Each site and saddle is converged to 0.03 eV/Å on DFT's own forces, and each saddle's DFT curvature along its path is negative or nearly zero, unless a doubt says otherwise. Forces had an SCF tolerance of 1e-6 eV an atom, which is looser than the default. Each energy had the default, and the program's search for lower electronic states.", "PBEsol": "Converged in the same way at its own lattice constant (-0.2%), with a cutoff of 420 eV. Its points began at r²SCAN+rVV10's, and it had no search of its own for other sites or paths.", "RPBE": "Converged in the same way at its own lattice constant (+1.1%), with a cutoff of 420 eV. Its points began at r²SCAN+rVV10's, and it had no search of its own for other sites or paths.", "search": "The learned potential PET-MAD-S v1.6.0 and then PET-OMAD-S v1.0.0, corrected to this case's 33 r²SCAN+rVV10 points, proposed the structures. From 14 unlike places it found 2 sites and traced 4 paths between sites, and 2 exchanges with one surface atom, of which DFT followed the lowest if it came within about 0.6 eV of the hops. Every energy here is DFT's, but which sites a saddle joins, and the stability of each point in other directions, rest on that corrected potential.", "left_out": "The energies have no zero-point or thermal part, and no spin–orbit coupling. The cell is neutral, and the surface has no defects but those named."}, "known_errors": ["No measurement on a strained, capped, alloyed or partly covered metal was compared. Against 87 measured barriers on flat faces, mostly of metals, r²SCAN+rVV10's median error is 26% (0.08 eV), more often too high than too low, which misses our mark of 20%. Between cases that share an adatom or a substrate and differ by over 0.1 eV, it has the right order in 169 of 186 pairs, with a mean error of 47% of the mean difference. The measurements have errors too, and those of different laboratories sometimes differ severalfold. On the 67 that all three have, the median errors are 25% in r²SCAN+rVV10, 26% in PBEsol and 19% in RPBE.", "Against 26 measured adsorption energies of metal atoms, nearly all on metals, r²SCAN+rVV10's median error is 26% (0.53 eV; always guessing the measured median gives 15%), and it binds too strongly in 21. That misses our mark of 10%.", "A harder search from other starts, begun on another potential, was made for 24 random cases of this sort. It changed none of 31 barriers by over 0.03 eV, and 2 more had a value in only one of the searches. Rearranged structures are only met by chance, and it met one over 0.1 eV below the usual search's lowest in 1 of those cases. In one its lowest site was 1.6 eV (20%) higher.", "In 15 random cases on flat metals, two more layers with a finer k-mesh and more vacuum changed barriers by a mean of 0.01 eV (2% of their mean size) and at most 0.03 eV, and adsorption energies by a mean of 0.04 eV (1% or less of their mean size) and at most 0.14 eV. In 1 case the larger cell gave no barrier. In one more the two cells' lowest sites were unlike structures, 2.8 eV apart.", "In 11 random cases on flat metals, a wider cell changed barriers by a mean of 0.01 eV (3% of their mean size) and at most 0.07 eV, and adsorption energies by a mean of 0.04 eV (1% of their mean size) and at most 0.11 eV. In one more the two cells' lowest sites were unlike structures, 1.1 eV apart."], "meanings": "An adsorption energy is from the clean slab and the free atom, and is negative where the atom binds. A barrier for hopping is the highest saddle on the lowest route that was found from the adatom's lowest site to a copy of it, less that site's energy. A structure counts as rearranged, and not as a site, if an atom of the slab has left its place, or if the adatom lies over 2 Å below where it would touch the slab from above (by covalent radii). In an exchange the adatom takes a surface atom's place, and that atom becomes the adatom. Its barrier also counts from the lowest site.", "doubts": ["Some of these results are doubtful; see the notes after them."], "energies_eV": {"barrier for hopping, in the easiest direction": {"r²SCAN+rVV10": 2.668, "PBEsol": 2.661, "RPBE": 2.546}, "barrier for exchange with a surface atom": {"r²SCAN+rVV10": 2.592, "PBEsol": 2.575, "RPBE": 2.301}, "adsorption energy": {"r²SCAN+rVV10": -6.405, "PBEsol": -7.247, "RPBE": -6.003}, "energy after an exchange, from the adatom's lowest site": {"r²SCAN+rVV10": -1.787}, "adsorption energy in the rearranged structure": {"r²SCAN+rVV10": -8.355}}, "agreement_between_methods": ["The barrier for hopping spans 0.122 eV among these 3 methods, or 5% of their mean size.", "The adsorption energy spans 1.244 eV among these 3 methods, or 19% of their mean size.", "Of the easiest hop and exchange, exchange is lower in r²SCAN+rVV10, PBEsol and RPBE.", "They agree on the sign of each energy that more than one of them gives."], "rates_per_second": {"about": "At 25, 100, 250 and 400 °C, for crossing one copy of that saddle from the site that its barrier counts from, by transition-state theory with no tunnelling or recrossing. Every method takes r²SCAN+rVV10's prefactors, which treat the adatom alone, on a held slab, as a quantum harmonic oscillator. The prefactors haven't been checked against measurements, and an error of 0.1 eV in a barrier changes a rate 49-fold at 25 °C and 5.6-fold at 400 °C.", "hopping, in the easiest direction": {"prefactor": "6.2e12, 6.2e12, 6.1e12, 6.1e12 (from vibrations of 2.8, 3.1 and 5.7 THz at the site, and 1.9 and 4.5 THz across the saddle)", "r²SCAN+rVV10": "5.0e-33, 5.7e-24, 1.2e-13, 6.5e-8", "PBEsol": "6.5e-33, 7.1e-24, 1.4e-13, 7.3e-8", "RPBE": "5.7e-31, 2.5e-22, 1.8e-12, 5.3e-7", "fastest_over_slowest": "1.2e2, 44, 15, 8.2"}, "exchange with a surface atom": {"prefactor": "6.2e12, 6.2e12, 6.1e12, 6.1e12 (assumed to be that for hopping in the easiest direction, so these rates may be tenfold off or more)", "r²SCAN+rVV10": "9.6e-32, 6.1e-23, 6.6e-13, 2.4e-7", "PBEsol": "1.9e-31, 1.0e-22, 9.6e-13, 3.2e-7", "RPBE": "7.9e-27, 5.2e-19, 4.2e-10, 3.6e-5", "fastest_over_slowest": "8.3e4, 8.5e3, 6.4e2, 1.5e2"}}, "routes_in_r²SCAN+rVV10": {"barrier for hopping, in the easiest direction": "Routes of this height span the whole plane. On the corrected potential one of them has 2 moves, of 2.2 and 3.3 Å, and advances by (5.5, 0.0) Å.", "barrier for exchange with a surface atom": "On the corrected potential the In atom that is pushed out ends 4.9 Å from where the adatom was."}, "sites_and_saddles_in_r²SCAN+rVV10": {"lowest site": {"place": "0.3 Å from a threefold site", "nearest_neighbours_A": "2 W at 2.47, 1 W at 2.58", "height_over_the_clean_slab's_outermost_atom_A": 1.17, "most_displaced_atom_of_the_slab": "In, by 0.19 Å", "adatom's_Bader_charge_e": -0.22, "adatom's_Hirshfeld_moment_muB": 0.0, "change_in_the_work_function_eV": -0.52, "atoms_around_the_adatom_A": "W 0.00 0.00 0.00; W 1.31 1.01 -1.83; W -0.52 -1.57 -1.83; W -1.49 1.05 -1.82; In 2.23 -1.58 -0.98; In -3.30 -1.58 -1.18; In 0.39 3.63 -1.18; W 0.41 -0.29 -4.02"}, "saddle of the hop": {"energy_over_the_lowest_site_eV": 2.668, "place": "0.5 Å from the site atop an atom", "nearest_neighbours_A": "1 W at 2.30", "height_over_the_clean_slab's_outermost_atom_A": 1.47, "most_displaced_atom_of_the_slab": "In, by 0.16 Å", "adatom's_Bader_charge_e": -0.02, "adatom's_Hirshfeld_moment_muB": 2.28, "cell's_moment_muB": 2.33, "change_in_the_work_function_eV": -0.43, "adatom's_rough_share_of_the_motion_along_the_path": 0.88, "atoms_around_the_adatom_A": "W 0.00 0.00 0.00; W 0.46 -0.04 -2.25; In -2.42 -0.10 -1.40; W -0.45 2.53 -2.13; In 3.17 -0.03 -1.40; W 1.37 -2.63 -2.14; W -1.39 -2.66 -2.18; W 2.30 2.57 -2.21"}, "saddle of the exchange": {"energy_over_the_lowest_site_eV": 2.592, "nearest_neighbours_A": "2 W at 2.45", "height_over_the_clean_slab's_outermost_atom_A": 1.05, "most_displaced_atom_of_the_slab": "In, by 2.06 Å, with its neighbours 2 W at 2.77, 1 W at 2.86 Å", "adatom's_Bader_charge_e": 0.0, "adatom's_Hirshfeld_moment_muB": 1.15, "cell's_moment_muB": 1.11, "change_in_the_work_function_eV": -0.25, "adatom's_rough_share_of_the_motion_along_the_path": 0.57, "atoms_around_the_adatom_A": "W 0.00 0.00 0.00; W 1.56 0.76 -1.73; W -0.21 -1.73 -1.73; In -2.32 1.63 0.32; W 2.56 -1.81 -1.70; W 0.78 3.32 -1.72; W -2.88 -1.86 -1.72; W 0.73 -0.52 -3.93"}, "end of the exchange": {"energy_over_the_lowest_site_eV": -1.787, "nearest_neighbours_A": "2 W at 2.69, 4 W at 2.73, 1 In at 3.10, 1 W at 3.12, 1 W at 3.15, 2 W at 3.20", "height_over_the_clean_slab's_outermost_atom_A": -0.62, "most_displaced_atom_of_the_slab": "In, by 2.72 Å, with its neighbours 2 W at 2.78, 1 W at 3.10, 1 W at 3.13 Å", "place": "in the place of the atom that it pushed out", "adatom's_Bader_charge_e": 0.0, "adatom's_Hirshfeld_moment_muB": 0.0, "change_in_the_work_function_eV": -0.13, "atoms_around_the_adatom_A": "W 0.00 0.00 0.00; W 0.87 -2.54 -0.08; W 2.68 0.02 -0.08; W -0.81 2.60 -0.07; W -2.72 -0.10 -0.07; W 0.93 1.28 -2.23; W -0.90 -1.30 -2.23; In -1.81 1.28 2.16; W -1.79 1.27 -2.22; W 1.82 -1.29 -2.22; W 1.87 2.59 -0.07; W -1.82 -2.63 -0.07"}, "other site 1": {"energy_over_the_lowest_site_eV": 1.048, "nearest_neighbours_A": "1 W at 2.42, 2 W at 2.58, 1 In at 2.67", "height_over_the_clean_slab's_outermost_atom_A": 1.13, "most_displaced_atom_of_the_slab": "In, by 0.74 Å", "adatom's_Bader_charge_e": -0.2, "adatom's_Hirshfeld_moment_muB": 0.0, "change_in_the_work_function_eV": -0.44, "atoms_around_the_adatom_A": "W 0.00 0.00 0.00; W -0.89 -1.26 -1.87; W -1.29 1.47 -1.68; W 1.82 -0.72 -1.68; In 1.47 2.08 -0.79; W 0.17 0.24 -3.98; W -3.56 -1.11 -1.85; W 0.15 -3.73 -1.85"}, "rearranged structure": {"energy_over_the_lowest_site_eV": -1.951, "nearest_neighbours_A": "2 W at 2.65, 1 W at 2.68, 2 W at 2.69, 1 In at 2.86, 1 W at 3.06, 1 W at 3.13, 1 W at 3.17", "height_over_the_clean_slab's_outermost_atom_A": -0.69, "most_displaced_atom_of_the_slab": "W, by 2.74 Å, with its neighbours 1 W at 2.65, 1 W at 2.67, 1 W at 2.68, 1 W at 2.69, 1 W at 2.73, 1 In at 2.79, 1 In at 2.85, 1 W at 3.09, 1 W at 3.12, 1 W at 3.17 Å", "adatom's_Bader_charge_e": -0.06, "adatom's_Hirshfeld_moment_muB": 0.0, "change_in_the_work_function_eV": -0.16, "atoms_around_the_adatom_A": "W 0.00 0.00 0.00; W 2.65 0.08 -0.03; W -0.93 -1.25 -2.15; W 0.86 1.36 -2.14; W 0.87 -2.54 0.07; W -2.69 0.05 -0.01; In -0.94 2.61 0.70; W 1.79 -1.22 -2.17; W -1.85 1.33 -2.15; W -1.85 -2.57 0.00; W 1.85 2.65 -0.03"}}, "clean_surface": {"work_function_eV": {"r²SCAN+rVV10": 4.71, "PBEsol": 4.68, "RPBE": 4.39}}, "free_atom": {"moment_muB": {"r²SCAN+rVV10": 6.0, "PBEsol": 6.0, "RPBE": 6.0}, "note": "Each is that method's lowest state, while the real atom has 4 unpaired electrons (by ASE's table)."}, "notes_on_the_results": {"doubts": ["The search met a structure in which the atom has gone beneath the surface, or displaced or reacted with its atoms, and which is 1.95 eV lower in r²SCAN+rVV10. So any barriers are those of a metastable adatom, and the barrier to that structure, which wasn't calculated, may be lower."]}, "run_times": ["r²SCAN+rVV10 relaxation of a bulk metal in the DFT code (1 atoms): 9 s on 8 vCPUs (AMD EPYC).", "r²SCAN+rVV10 relaxation of a clean slab (64 atoms): 422 s on 16 vCPUs (AMD EPYC).", "search for sites and paths on the learned potential PET-MAD-S v1.6.0 (65 atoms): 234 s on 8 vCPUs (Intel Xeon).", "r²SCAN+rVV10 single points that steer the search in the DFT code, 6 runs (65 atoms): 171 to 588 s each on 16 vCPUs (AMD EPYC, Intel Xeon, Intel Xeon Platinum 8488C).", "search for sites and paths on the learned potential PET-OMAD-S v1.0.0, corrected to the DFT points so far, 2 runs (65 atoms): 310 to 392 s each on 8 vCPUs (AMD EPYC, Intel Xeon).", "r²SCAN+rVV10 points that settle a minimum, and its search for lower states, in the DFT code, 4 runs (65 atoms): 665 to 1,529 s each on 16 vCPUs (Intel Xeon).", "r²SCAN+rVV10 points that settle a saddle, and its search for lower states, in the DFT code, 2 runs (65 atoms): 883 to 899 s each on 16 vCPUs (AMD EPYC, Intel Xeon).", "r²SCAN+rVV10 single point of a clean slab, with the search for lower states, in the DFT code (64 atoms): 798 s on 16 vCPUs (Intel Xeon).", "r²SCAN+rVV10 states of a free atom in the DFT code (1 atoms): 31 s on 8 vCPUs (AMD EPYC).", "r²SCAN+rVV10 single points for the adatom's vibrations in the DFT code, 2 runs (65 atoms): 312 to 765 s each on 16 vCPUs (Intel Xeon, Intel Xeon 6975P-C).", "PBEsol relaxation of a bulk metal in the DFT code (1 atoms): 8 s on 8 vCPUs (AMD EPYC).", "PBEsol relaxation of a clean slab, 2 runs (64 atoms): 24 to 230 s each on 16 vCPUs (AMD EPYC).", "PBEsol single point of a clean slab, with the search for lower states, in the DFT code (64 atoms): 230 s on 16 vCPUs (AMD EPYC).", "PBEsol states of a free atom in the DFT code (1 atoms): 13 s on 8 vCPUs (AMD EPYC).", "PBEsol points that settle a minimum, and its search for lower states, in the DFT code (65 atoms): 321 s on 16 vCPUs (AMD EPYC).", "PBEsol points that settle a saddle, and its search for lower states, in the DFT code, 2 runs (65 atoms): 371 to 558 s each on 16 vCPUs (AMD EPYC).", "RPBE relaxation of a bulk metal in the DFT code (1 atoms): 7 s on 8 vCPUs (AMD EPYC).", "RPBE relaxation of a clean slab, 2 runs (64 atoms): 30 to 377 s each on 16 vCPUs (AMD EPYC, Intel Xeon).", "RPBE single point of a clean slab, with the search for lower states, in the DFT code (64 atoms): 758 s on 16 vCPUs (Intel Xeon).", "RPBE states of a free atom in the DFT code (1 atoms): 13 s on 8 vCPUs (AMD EPYC).", "RPBE points that settle a minimum, and its search for lower states, in the DFT code (65 atoms): 302 s on 16 vCPUs (Intel Xeon).", "RPBE points that settle a saddle, and its search for lower states, in the DFT code, 2 runs (65 atoms): 480 to 725 s each on 16 vCPUs (Intel Xeon, Intel Xeon 6975P-C)."]}